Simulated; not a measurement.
{"formula": "HfNiZn", "space_group": "P-62m", "property": "Bader charges", "method": {"name": "r²SCAN, with Bader's analysis of the density", "program": "our DFT code", "known_error": "In our tests on over 100 crystals, our DFT code's and VASP's mean charges of an element differed by 0.01 e in the median, and by about 0.3 e at most, in perchlorates, where our DFT code's match a calculation with all the electrons."}, "notes": ["Sites are numbered by element in the order of the structure's list, and are given only where an element's atoms differ by 0.05 e or more.", "A Bader charge is not an oxidation state: in a salt it's usually smaller, and in an alloy it also counts how the atoms share the space.", "Our own script averages the atoms' charges, and gives any maximum of the density on a bond between two like atoms of a non-metal or metalloid to those atoms.", "Electrons between the atoms, as in an electride, count as an atom's unless the density has a maximum there.", "The values leave out spin–orbit coupling."], "structure": {"cell": {"a": 6.789, "c": 3.385}, "sites": [["Hf", "3f", 0.4057, 0, 0], ["Ni", "1a", 0, 0, 0], ["Ni", "2d", "1/3", "2/3", 0.5], ["Zn", "3g", 0.7422, 0, 0.5]], "relaxed_in": "r²SCAN", "starting_structure": "a calculated one from the Alexandria database"}, "values": {"mean_charges_e": {"Hf": 1.58, "Ni": -1.23, "Zn": -0.35}, "charges_of_unlike_sites_e": {"Ni1": -0.86, "Ni2": -1.42}, "mean_basin_volumes_Å3": {"Hf": 14.0, "Ni": 16.3, "Zn": 14.8}}, "ground_state": {"method": "r²SCAN", "program": "our DFT code", "energy_above_hull_meV_per_atom": 0, "magnetic_order": "none"}, "run_times": {"this_property": ["Our DFT code, r²SCAN single point with Bader charges (9 atoms, 960 k-points): 43 s on 4 vCPUs (AMD EPYC)."]}}